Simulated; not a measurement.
{"series": "addition to dangling bonds, as the reaction changes (crystal: 4H-SiC; face: (0001); cover of the other sites: H; at two neighbouring top atoms (bare Si and bare Si))", "what_changes": "the reaction", "about": "These values are gathered from the members' own records, and the series may have further members that aren't given here. A pair of members is compared in the methods that have both. The methods disagree on it if two put it in opposite orders, each by more than any stated margin, and it's otherwise too close to tell if one is within that margin. Signs are counted likewise. A percentage is null where the mean size is within the margin. Agreement between methods doesn't show that they're right.", "quantities": [{"quantity": "the largest rise on the whole way from the reactants to the products, any desorption included, in eV", "methods_and_checks": ["Plane-wave PAW DFT on slabs in the DFT code, with no zero-point terms. A learned potential proposed the structures, r²SCAN+rVV10 converged them, and any other method is a single point on those. This sort of step missed our check against measurements. Against the measured activation energy of acetylene's sticking on Si(001), with zero-point terms added and the lowest of our mechanisms, r²SCAN+rVV10 was 0.50 eV too low (311% of its size). On the same structures the error was 0.48 eV (302%) in HSE06-D3(BJ), 0.41 eV (255%) in rev-vdW-DF2, 0.01 eV (6%) in RPBE. An apparent activation energy of sticking is only a rough measure of the saddle's energy from the gas. RPBE has no dispersion term, so can put a state that dispersion binds, as it does a large adsorbed molecule, far too high. The methods' agreement is therefore also counted without it."], "members": [{"member": "C₂H₂(g) → C₂H₂*", "note": "No saddle was found. Its own record lists a doubt.", "r²SCAN+rVV10": 0.0}, {"member": "C₂H₄(g) → C₂H₄*", "note": "No saddle was found. Its own record lists a doubt.", "r²SCAN+rVV10": 0.0}, {"member": "N₂(g) → N₂*", "note": "Its own record lists a doubt.", "r²SCAN+rVV10": 0.13, "HSE06-D3(BJ)": 0.13, "rev-vdW-DF2": 0.19, "RPBE": 0.26}, {"member": "SiCl₂(g) → SiCl₂*", "note": "No saddle was found. Its own record lists a doubt.", "r²SCAN+rVV10": 0.0}, {"member": "SiHCl(g) → SiHCl*", "note": "No saddle was found. Its own record lists a doubt.", "r²SCAN+rVV10": 0.0}, {"member": "SiH₂(g) → SiH₂*", "note": "No saddle was found. Its own record lists a doubt.", "r²SCAN+rVV10": 0.0}]}, {"quantity": "the reaction energy, in eV", "methods_and_checks": ["Plane-wave PAW DFT on slabs in the DFT code, with no zero-point terms. A learned potential proposed the structures, r²SCAN+rVV10 converged them, and any other method is a single point on those. This sort of step missed our check against measurements. Against the measured activation energy of acetylene's sticking on Si(001), with zero-point terms added and the lowest of our mechanisms, r²SCAN+rVV10 was 0.50 eV too low (311% of its size). On the same structures the error was 0.48 eV (302%) in HSE06-D3(BJ), 0.41 eV (255%) in rev-vdW-DF2, 0.01 eV (6%) in RPBE. An apparent activation energy of sticking is only a rough measure of the saddle's energy from the gas. RPBE has no dispersion term, so can put a state that dispersion binds, as it does a large adsorbed molecule, far too high. The methods' agreement is therefore also counted without it."], "members": [{"member": "C₂H₂(g) → C₂H₂*", "note": "Its own record lists a doubt.", "r²SCAN+rVV10": -4.37, "HSE06-D3(BJ)": -4.68, "rev-vdW-DF2": -4.31, "RPBE": -3.66, "ωB97M-V": -4.74}, {"member": "C₂H₄(g) → C₂H₄*", "note": "Its own record lists a doubt.", "r²SCAN+rVV10": -3.88, "HSE06-D3(BJ)": -4.16, "rev-vdW-DF2": -3.8, "RPBE": -3.01, "ωB97M-V": -4.35}, {"member": "N₂(g) → N₂*", "note": "Its own record lists a doubt.", "r²SCAN+rVV10": -0.63, "HSE06-D3(BJ)": -0.72, "rev-vdW-DF2": -0.8, "RPBE": -0.21}, {"member": "SiCl₂(g) → SiCl₂*", "note": "Its own record lists a doubt.", "r²SCAN+rVV10": -2.91, "HSE06-D3(BJ)": -3.31, "rev-vdW-DF2": -2.8, "RPBE": -2.1, "ωB97M-V": -3.03}, {"member": "SiHCl(g) → SiHCl*", "note": "Its own record lists a doubt.", "r²SCAN+rVV10": -3.82, "HSE06-D3(BJ)": -4.16, "rev-vdW-DF2": -3.67, "RPBE": -3.1, "ωB97M-V": -3.91}, {"member": "SiH₂(g) → SiH₂*", "note": "Its own record lists a doubt.", "r²SCAN+rVV10": -4.29, "HSE06-D3(BJ)": -4.6, "rev-vdW-DF2": -4.18, "RPBE": -3.69, "ωB97M-V": -4.39}], "agreement": {"margin": 0.03, "all methods but RPBE": {"on_each_member's_sign": {"agree": 6, "disagree": 0}, "on_each_pair's_order": {"agree": 14, "disagree": 0, "too_close_to_tell": 1}}, "all methods": {"on_each_member's_sign": {"agree": 6, "disagree": 0}, "on_each_pair's_order": {"agree": 13, "disagree": 1, "too_close_to_tell": 1}}, "HSE06-D3(BJ) against r²SCAN+rVV10": {"on_each_member's_sign": {"agree": 6, "disagree": 0}, "on_each_pair's_order": {"agree": 14, "disagree": 0, "too_close_to_tell": 1}, "mean_difference": -0.288, "mean_absolute_difference_as_percent_of_the_mean_size": 8.7, "mean_absolute_difference_in_changes_between_members_as_percent_of_their_mean_size": 7.6}, "rev-vdW-DF2 against r²SCAN+rVV10": {"on_each_member's_sign": {"agree": 6, "disagree": 0}, "on_each_pair's_order": {"agree": 15, "disagree": 0}, "mean_difference": 0.0567, "mean_absolute_difference_as_percent_of_the_mean_size": 3.4, "mean_absolute_difference_in_changes_between_members_as_percent_of_their_mean_size": 7.8}, "ωB97M-V against r²SCAN+rVV10": {"on_each_member's_sign": {"agree": 5, "disagree": 0}, "on_each_pair's_order": {"agree": 10, "disagree": 0}, "mean_difference": -0.23, "mean_absolute_difference_as_percent_of_the_mean_size": 6.0, "mean_absolute_difference_in_changes_between_members_as_percent_of_their_mean_size": 30.4}, "RPBE against r²SCAN+rVV10": {"on_each_member's_sign": {"agree": 6, "disagree": 0}, "on_each_pair's_order": {"agree": 13, "disagree": 1, "too_close_to_tell": 1}, "mean_difference": 0.688, "mean_absolute_difference_as_percent_of_the_mean_size": 20.8, "mean_absolute_difference_in_changes_between_members_as_percent_of_their_mean_size": 12.6}}}]}